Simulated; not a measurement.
{"formula": "ZrCr2", "space_group": "I4_122", "property": "relaxed structure and ground state", "method": {"name": "r²SCAN+D3", "program": "dft", "in_general": "The crystal is relaxed with density functional theory in a plane-wave PAW code, using r²SCAN+D3, with spin. That is r²SCAN, a meta-GGA functional, with the D3(BJ) correction for dispersion forces. DFT starts from a learned potential's guess (PET-MAD or PET-OMat) where that lies near the starting structure, and from the starting structure too where the guess goes far. A few collinear magnetic orders are tried wherever a moment survives, and the relaxation keeps the starting symmetry unless such an order lowers it. All this is at 0 K, for perfectly ordered crystals, without zero-point energy, spin–orbit coupling or a Hubbard U. D3 adds an attraction between pairs of atoms, whose strength goes by their elements and their numbers of neighbours. It is used with Becke–Johnson damping and without its three-body term. D4 has one, but its pair terms differ too, since they depend on charges and have other fitted numbers. In the binding between layers, chains or molecules, that difference outweighed the triples in about half of 38 crystals that we compared. For some elements the pairs' strength can change abruptly with the number of neighbours, which put steps of up to 75 meV per atom in the energies of their measured crystals as we scaled the cells. Such steps turned up with Cr, Mn, Fe, Co, Ni, Ge, Mo, Tc, Ru, Pd, In, Sn, W, Re, Tl and Pb, though seldom with some of them.", "caveats": ["In our tests, without D3, r²SCAN made most magnetic metals' net moments too large, a few by over half. A weak moment can be several times too large, and even a large one may not be real.", "r²SCAN puts the magnetic metals Cr, Fe and Co too low in energy beside many of their compounds, so one that has been made can seem unstable, most of all where that element is among its competing phases. In our tests, the formation energies of CoSb, Co₂P, Zr₂Co, HfCo₂, FeGe, FeSi and Cr₃Si lay about 0.1 to 0.2 eV per atom above measured ones, but those of Pt's alloys with Cr or Fe (CrPt₃, FePt, FePt₃ and Fe₃Pt) lay about as far below."]}, "notes": ["r²SCAN puts the magnetic metals Cr, Fe and Co too low in energy beside many of their compounds, so one that has been made can seem unstable, most of all where that element is among its competing phases. In our tests, the formation energies of CoSb, Co₂P, Zr₂Co, HfCo₂, FeGe, FeSi and Cr₃Si lay about 0.1 to 0.2 eV per atom above measured ones, but those of Pt's alloys with Cr or Fe (CrPt₃, FePt, FePt₃ and Fe₃Pt) lay about as far below.", "In our tests, without D3, r²SCAN made most magnetic metals' net moments too large, a few by over half. A weak moment can be several times too large, and even a large one may not be real.", "The dispersion term of r²SCAN+D3 can change abruptly with an atom's number of neighbours. As we scaled measured crystals' cells, this put steps of up to 53 meV per atom in the energies of some with Cr. We didn't check this crystal or its elements' references for such a step. One could make its cell and energy wrong."], "values": {"volume_Å3_per_atom": 16.09, "density_g_per_cm3": 6.72, "formation_energy_eV_per_atom": 0.123, "band_gap_eV": 0.0, "magnetic_order": "antiferromagnetic", "net_spin_moment_μB_per_formula_unit": 0.0, "largest_atomic_spin_moment_μB": 2.34}, "structure": {"cell": {"a": 5.062, "c": 7.535}, "sites": [["Zr", "4a", 0, 0, 0], ["Cr", "8f", 0.494, 0.25, 0.125]], "relaxed_in": "r²SCAN+D3", "starting_structure": "a measured one from the Crystallography Open Database", "before_relaxation": {"space_group": "Fd-3m", "origin_choice": 2, "cell": {"a": 7.215}, "sites": [["Zr", "8a", 0.125, 0.125, 0.125], ["Cr", "16d", 0.5, 0.5, 0.5]]}}, "measured": ["Measured at an unlisted temperature, in space group Fd-3m: a = 7.215 Å (Doklady Akademii Nauk SSSR 161, 1378, 1965; COD 1524738). The relaxed volume is 2.8% larger. The relaxed crystal is less symmetric than the measured one: its cell's shape differs by strains of up to 3.4%, and its atoms are displaced by up to 0.03 Å."], "notes_on_the_results": {"notes": ["Relaxed ZrCr₂: space group I4_122, which is within 0.1 Å of space group I4_1/amd, 6 atoms in the primitive cell, 16.09 Å³ per atom, 6.72 g/cm³", "The crystal began in space group Fd-3m with 6 atoms in the primitive cell, and lost some of that symmetry.", "Neighbours: Zr has 12 Cr (4 at 2.96, 4 at 3.01 and 4 at 3.10 Å) and 4 Zr at 3.15 Å. Cr has 6 Cr (2 at 2.53, 2 at 2.57 and 2 at 2.63 Å) and 6 Zr (2 at 2.96, 2 at 3.01 and 2 at 3.10 Å) [icosahedron].", "Formation energy: 0.123 eV per atom, from ω-Zr (space group P6/mmm; r²SCAN+D3 puts this form 16 meV per atom lower than hcp Zr) and antiferromagnetic bcc Cr (space group Im-3m).", "Magnetism: antiferromagnetic, with no net moment. Spins are opposed in all of the Cr–Cr pairs at 2.53 Å and in all at 2.57 Å. The moments within atomic spheres, whose radii are about 0.4 of each atom's shortest bond and so grow with it, are Cr ±2.34 μB.", "This is the lowest state found from 18 collinear starts. On one structure from earlier in the search, far from the final one, rougher runs with fewer k-points give the states these energies in meV per Cr, by the share of Cr–Cr pairs that are opposed: this order (2/3 at 2.58 Å, 1/3 at 4.46 Å and 2/3 at 5.15 Å), −131; 2/3 at 2.58 Å, 2/3 at 4.46 Å and none at 5.15 Å, −109; half at 5.15 Å (1.4 μB on only 1/4 of the Cr), −6.6; no moments, 0. With each relaxed and with the full k-points, this state lies 56 meV per Cr below the state without moments.", "Band gap (r²SCAN+D3): none, so it is a metal. The density of states at the Fermi level, averaged over about 0.1 eV, is 0.47 per eV per atom."]}, "run_times": {"this_calculation": ["r²SCAN+D3 single point, 23 runs: from 5 s (6 atoms, 8×8×8 k-mesh, light settings) to 2.9 min (12 atoms, 216 k-points, spin-polarised, light settings) on 4 vCPUs, summing to 13 min.", "r²SCAN+D3 single point, 2 runs (12 atoms, spin-polarised): 16 s (512 k-points) and 24 s (490 k-points) on 16 vCPUs (AMD EPYC).", "r²SCAN+D3 relaxation, 2 runs (6 atoms, 5 steps): 6 s (432 k-points) and 7 s (7×7×7 k-mesh) on 4 vCPUs (Intel Xeon).", "r²SCAN+D3 relaxation, 3 runs (12 atoms, spin-polarised): from 12 s (192 k-points, 2 steps) to 25 s (216 k-points, 8 steps) on 16 vCPUs (AMD EPYC), summing to 56 s.", "r²SCAN+D3 single point, 4 runs (spin-polarised, light settings): from 8 s (6 atoms, 7×7×7 k-mesh) to 3.7 min (12 atoms, 256 k-points) on 4 vCPUs (Intel Xeon), summing to 4.3 min.", "r²SCAN+D3 single point with band energies (12 atoms, 512 k-points, bands at 123 k-points, spin-polarised): 30 s on 16 vCPUs (AMD EPYC).", "s-dftd3, D3 dispersion energies at several volumes (12 atoms): 1 s on 4 vCPUs (Intel Xeon).", "Together these used 1.7 vCPU-hours."]}}